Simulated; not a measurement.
{"material": "amorphous SiO₂/largely crystalline HfO₂ with an oxide layer of 75% Ge and 25% Dy", "family": "dipole layers between amorphous silica and largely crystalline hafnia", "design": {"dopant": "Dy", "codopant": "Ge", "share": 75}, "added_cations_1e14_per_cm2": {"Dy": 1.81, "Ge": 5.44}, "method": "Learned potentials made this structure. NEP89 quenched the two films, and PET-MAD relaxed them, and then, with every mass set to 25 u, melted the middle of the stack at 5000 K, held it at 3200 K for 4.5 ps, cooled it to 1400 K in 9 ps and then to 100 K, and relaxed it. r²SCAN in our DFT code at 500 eV (PAW, Γ point, dipole correction) then relaxed it for up to 12 steps, towards 0.12 eV/Å. Atoms tagged 0 stayed where the potentials put them, and those tagged 2 moved as one body. The undoped stacks' and crystalline oxides' values were calculated beforehand in our DFT code, with the same PAW files. A threshold shift is the vacuum step of a blank, which is the same stack with a layer of HfO₂, less this stack's. The learned potential is poor for open 4f shells, so it melted Y in place of Dy, and only the DFT relaxation tells the two apart. There Dy is trivalent, with its 4f electrons held in the core, so their levels are left out of the gap.", "check_against_measurements": "This method missed its check: for six elements, differences between mean shifts were 0.32 V off, where 0.25 was allowed and predicting no change gives 0.44. That supports a large change's direction, and not its size. The other quantities are unchecked. Measured with Dy alone, in other stacks: about −0.25 V from a 1 nm cap, of which an unknown share reached the interface (Van Elshocht et al., Journal of Vacuum Science and Technology B 27, 209, 2009). No measured shift was compared for Ge.", "limits": "There is no silicon channel, gate metal or fixed charge, and the layer was put at the interface by hand. The potentials have no explicit long-range electrostatics. PET-MAD's energies favour large dipoles more than r²SCAN's do, so it probably exaggerates differences between layers. The slab's free faces can set its gap. The melt's height is fixed by an assumed volume for each oxide, which the added thickness mostly repeats.", "note": "This is one small glass. Its step scatters from glass to glass by 0.6 to 1.2 V, depending on the layer, so only the mean of many is a prediction. A state's shares are as our DFT code divides it among the atoms, and another division would give other shares.", "caution": "Some of these results are doubtful; see the notes after them.", "zero_of_the_shifts": "The blank only adds HfO₂ to HfO₂, which should shift nothing, yet its vacuum step lies 0.26 ± 0.05 V from that of the stack with no layer, for an unknown cause. So the zero of these shifts is unsure by about that much, and those from the blank were mostly more negative than the measured ones. This layer's mean shift is negative from the blank and positive from the stack with no layer, so the calculation doesn't show which way it moves a threshold.", "threshold_shift_of_all_cells_V": {"mean": -0.14, "standard_error": 0.072, "cells": 127, "mean_from_the_stack_with_no_layer": 0.128}, "r2SCAN": {"vacuum_step_hafnia_less_silica_eV": -0.966, "slab_gap_eV": 3.603, "highest_filled_state_shares": {"Si": 0.0, "O": 0.95, "Hf": 0.05, "Ge": 0.0, "Dy": 0.0}, "lowest_empty_state_shares": {"Si": 0.06, "O": 0.58, "Hf": 0.01, "Ge": 0.35, "Dy": 0.01}, "threshold_shift_V": -0.728, "largest_force_left_eV_per_angstrom": 0.107, "dopants": {"Dy": {"effective_coordination_number": 5.72, "oxygen_bond_angstrom": 2.294, "share_of_its_oxygens_on_Si": 0.15, "share_of_its_oxygens_on_Hf": 0.69}, "Ge": {"effective_coordination_number": 3.85, "oxygen_bond_angstrom": 1.749, "share_of_its_oxygens_on_Si": 0.5, "share_of_its_oxygens_on_Hf": 0.25}}, "Si_O_Si_bridges": 42, "oxygens_on_one_Si": 12, "O_O_bonds": 0}, "structure_from_the_learned_potentials": {"cell_angstrom": [10.5, 10.5, 29.0], "elements": "Si O O O O O Si O O O O O Si Si O Si O O O Si O O O Si O Si Si Si O O Si Si O Si Si Si O O O Si Si O Si O O Si O O O O O Si O Si O O O O Si O Si O Si O O O O O O O O O O O O O O O Hf Hf O O O O O Hf Hf Hf Hf O O O O O O O Hf O Hf Hf O Hf O Hf Hf O O O O O Hf O O O O O O Hf O O O Hf O O Hf Hf O Hf O O Hf O Hf Hf O Hf O O O O O O Hf Hf O O Ge O O O Ge Ge O Dy O O Dy O Ge O Ge O Ge O O O O", "tags": "11011111001111111000010010000111011000100000100000101010101000101110011111122212122121211121221121222221222111211212211212111112221221221112221111111111111111111111111", "positions_angstrom": [[10.359, 2.233, 11.514], [1.473, 5.813, 12.535], [5.498, 1.942, 7.652], [4.422, 9.516, 11.112], [8.44, 3.593, 14.503], [3.644, 7.342, 10.043], [2.407, 6.65, 9.276], [2.861, 8.726, 16.459], [8.62, 5.064, 6.552], [3.021, 6.167, 7.859], [3.845, 1.277, 12.261], [5.637, 4.723, 10.825], [4.979, 8.195, 10.378], [6.094, 4.516, 12.403], [9.878, 5.777, 14.193], [9.502, 4.602, 15.254], [6.072, 7.257, 11.103], [2.45, 4.68, 5.65], [6.457, 4.384, 7.881], [3.416, 8.642, 6.113], [3.221, 0.674, 7.292], [7.792, 5.893, 9.33], [1.993, 8.897, 6.909], [6.089, 3.212, 6.83], [6.574, 7.28, 18.085], [8.752, 9.887, 7.174], [2.376, 6.126, 6.344], [6.188, 8.374, 7.664], [5.011, 3.895, 5.826], [4.046, 1.342, 9.724], [1.471, 4.663, 11.407], [4.656, 0.606, 11.047], [9.232, 0.253, 5.875], [6.85, 5.884, 10.672], [0.693, 6.584, 13.705], [0.744, 7.982, 7.436], [3.233, 3.182, 7.645], [9.786, 8.64, 7.347], [1.144, 7.643, 8.977], [7.53, 5.58, 7.668], [8.826, 3.444, 6.454], [0.48, 1.343, 7.492], [0.002, 1.269, 5.933], [3.533, 9.895, 5.083], [1.755, 5.379, 10.009], [3.462, 3.5, 6.046], [7.404, 2.807, 5.982], [4.726, 8.61, 7.047], [8.807, 0.345, 8.494], [3.287, 2.171, 5.139], [5.043, 4.916, 13.57], [3.953, 1.818, 8.194], [0.053, 3.852, 11.54], [2.821, 0.724, 5.686], [8.94, 1.695, 12.08], [9.991, 2.781, 5.526], [8.839, 5.162, 16.592], [9.069, 2.975, 7.996], [4.932, 4.637, 15.197], [6.768, 6.92, 7.246], [9.789, 1.638, 8.553], [0.836, 6.633, 6.506], [2.584, 2.247, 12.509], [7.237, 9.408, 7.0], [6.295, 0.77, 11.193], [10.438, 1.785, 9.981], [1.136, 1.547, 12.241], [3.229, 7.18, 5.432], [1.272, 0.677, 5.172], [7.479, 5.404, 12.134], [0.387, 3.674, 15.478], [5.94, 8.736, 9.189], [4.016, 3.697, 18.363], [9.111, 5.297, 19.97], [9.095, 7.325, 18.302], [10.175, 5.404, 23.868], [2.118, 5.409, 23.907], [7.686, 3.661, 22.099], [2.661, 1.976, 18.594], [0.97, 0.154, 23.488], [6.402, 8.924, 19.992], [10.212, 3.653, 21.91], [2.119, 8.903, 23.907], [7.3, 9.095, 16.377], [4.92, 5.415, 23.849], [0.003, 0.144, 19.825], [3.55, 8.908, 22.372], [0.053, 3.618, 19.73], [2.706, 5.386, 18.634], [1.353, 7.012, 17.884], [4.921, 1.915, 23.85], [1.14, 8.836, 19.861], [10.212, 7.155, 21.911], [4.961, 7.16, 21.89], [9.103, 1.849, 20.299], [6.953, 3.716, 18.299], [8.803, 5.411, 22.395], [5.52, 9.021, 14.426], [8.803, 1.911, 22.395], [0.97, 7.156, 23.489], [7.688, 7.163, 22.099], [6.211, 0.163, 23.482], [4.92, 8.913, 23.846], [2.697, 9.095, 18.545], [0.972, 3.655, 23.49], [2.432, 0.155, 22.089], [4.96, 3.658, 21.894], [1.184, 1.906, 20.038], [9.25, 0.117, 18.222], [3.867, 5.459, 20.262], [6.213, 3.662, 23.482], [1.554, 3.764, 18.293], [3.858, 8.94, 20.233], [7.36, 5.413, 23.912], [3.882, 1.901, 20.26], [2.435, 3.658, 22.092], [10.175, 8.912, 23.867], [7.828, 9.017, 18.467], [9.659, 2.89, 18.106], [2.122, 1.905, 23.907], [8.055, 1.676, 16.466], [6.213, 7.163, 23.479], [6.398, 5.534, 19.926], [1.173, 5.531, 19.973], [5.281, 7.222, 19.811], [7.841, 5.607, 18.31], [1.363, 0.218, 18.191], [3.552, 1.908, 22.375], [7.363, 1.914, 23.917], [7.684, 0.165, 22.1], [5.402, 3.729, 19.8], [7.36, 8.914, 23.913], [3.551, 5.41, 22.375], [5.297, 0.24, 19.824], [2.432, 7.158, 22.088], [8.802, 8.914, 22.393], [9.105, 8.969, 20.25], [2.152, 1.951, 16.524], [5.578, 5.878, 15.936], [4.959, 0.161, 21.894], [10.18, 1.905, 23.863], [10.211, 0.152, 21.908], [10.443, 7.171, 19.75], [7.874, 1.916, 18.6], [2.656, 3.567, 11.563], [6.399, 1.984, 20.101], [10.081, 9.286, 14.322], [6.438, 2.993, 12.778], [6.686, 0.255, 18.342], [0.4, 8.128, 13.266], [1.423, 7.739, 16.262], [7.076, 9.624, 14.725], [1.717, 6.597, 14.985], [5.183, 7.898, 16.315], [3.921, 0.21, 18.31], [10.447, 8.619, 15.957], [10.422, 1.28, 16.588], [10.406, 0.436, 14.6], [2.146, 3.342, 15.51], [2.714, 2.756, 14.003], [7.263, 1.539, 12.392], [3.369, 4.573, 15.808], [7.254, 2.525, 15.226], [7.101, 0.978, 14.12], [3.923, 7.212, 18.276], [8.423, 9.096, 13.752], [5.682, 3.199, 15.515]]}, "structure_after_r2SCAN": {"cell_angstrom": [10.5, 10.5, 29.0], "elements": "Si O O O O O Si O O O O O Si Si O Si O O O Si O O O Si O Si Si Si O O Si Si O Si Si Si O O O Si Si O Si O O Si O O O O O Si O Si O O O O Si O Si O Si O O O O O O O O O O O O O O O Hf Hf O O O O O Hf Hf Hf Hf O O O O O O O Hf O Hf Hf O Hf O Hf Hf O O O O O Hf O O O O O O Hf O O O Hf O O Hf Hf O Hf O O Hf O Hf Hf O Hf O O O O O O Hf Hf O O Ge O O O Ge Ge O Dy O O Dy O Ge O Ge O Ge O O O O", "tags": "11011111001111111000010010000111011000100000100000101010101000101110011111122212122121211121221121222221222111211212211212111112221221221112221111111111111111111111111", "positions_angstrom": [[10.47, 2.273, 11.534], [1.676, 5.842, 12.735], [5.498, 1.942, 7.652], [4.563, 9.553, 11.154], [8.799, 3.719, 14.721], [3.681, 7.435, 9.996], [2.444, 6.673, 9.296], [3.312, 8.781, 16.75], [8.62, 5.064, 6.552], [3.021, 6.167, 7.859], [3.942, 1.3, 12.297], [5.799, 4.686, 10.946], [5.039, 8.223, 10.385], [6.354, 4.562, 12.506], [10.218, 5.902, 14.491], [9.869, 4.691, 15.518], [6.106, 7.239, 11.078], [2.45, 4.68, 5.65], [6.457, 4.384, 7.881], [3.416, 8.642, 6.113], [3.221, 0.674, 7.292], [7.828, 5.884, 9.314], [1.993, 8.897, 6.909], [6.089, 3.212, 6.83], [7.042, 7.372, 18.351], [8.752, 9.887, 7.174], [2.376, 6.126, 6.344], [6.188, 8.374, 7.664], [5.011, 3.895, 5.826], [4.136, 1.332, 9.73], [1.618, 4.726, 11.573], [4.768, 0.652, 11.089], [9.232, 0.253, 5.875], [6.94, 5.889, 10.692], [1.037, 6.668, 13.958], [0.744, 7.982, 7.436], [3.233, 3.182, 7.645], [9.786, 8.64, 7.347], [1.144, 7.612, 8.971], [7.53, 5.58, 7.668], [8.826, 3.444, 6.454], [0.48, 1.343, 7.492], [0.002, 1.269, 5.933], [3.533, 9.895, 5.083], [1.88, 5.449, 10.165], [3.462, 3.5, 6.046], [7.404, 2.807, 5.982], [4.726, 8.61, 7.047], [8.807, 0.345, 8.494], [3.287, 2.171, 5.139], [5.385, 5.002, 13.72], [3.953, 1.818, 8.194], [0.206, 3.888, 11.631], [2.821, 0.724, 5.686], [9.084, 1.704, 12.149], [9.991, 2.781, 5.526], [9.237, 5.24, 16.875], [9.069, 2.975, 7.996], [5.308, 4.702, 15.341], [6.768, 6.92, 7.246], [9.789, 1.638, 8.553], [0.836, 6.633, 6.506], [2.684, 2.25, 12.606], [7.237, 9.408, 7.0], [6.394, 0.854, 11.346], [10.434, 1.869, 9.977], [1.262, 1.558, 12.202], [3.229, 7.18, 5.432], [1.272, 0.677, 5.172], [7.675, 5.502, 12.126], [0.747, 3.764, 15.733], [5.987, 8.757, 9.186], [4.514, 3.857, 18.639], [9.648, 5.415, 20.26], [9.576, 7.445, 18.624], [10.747, 5.553, 24.179], [2.69, 5.559, 24.218], [8.258, 3.811, 22.41], [3.159, 2.124, 18.872], [1.542, 0.303, 23.799], [6.926, 9.036, 20.284], [10.784, 3.802, 22.222], [2.691, 9.052, 24.218], [7.712, 9.225, 16.68], [5.491, 5.565, 24.16], [0.509, 0.274, 20.12], [4.122, 9.058, 22.684], [0.56, 3.727, 20.031], [3.19, 5.523, 18.977], [1.795, 7.046, 18.144], [5.493, 2.064, 24.162], [1.661, 8.945, 20.131], [10.784, 7.305, 22.222], [5.533, 7.31, 22.202], [9.632, 1.983, 20.594], [7.438, 3.842, 18.604], [9.375, 5.56, 22.706], [5.928, 9.091, 14.724], [9.374, 2.061, 22.706], [1.542, 7.305, 23.801], [8.26, 7.312, 22.411], [6.783, 0.313, 23.794], [5.492, 9.062, 24.158], [3.202, 9.238, 18.831], [1.543, 3.804, 23.801], [3.004, 0.305, 22.4], [5.532, 3.808, 22.205], [1.716, 2.027, 20.336], [9.736, 0.233, 18.509], [4.411, 5.593, 20.571], [6.784, 3.812, 23.793], [2.051, 3.904, 18.625], [4.384, 9.092, 20.527], [7.932, 5.562, 24.223], [4.414, 2.061, 20.537], [3.006, 3.808, 22.403], [10.747, 9.061, 24.178], [8.316, 9.132, 18.762], [10.17, 2.979, 18.392], [2.694, 2.054, 24.218], [8.482, 1.796, 16.71], [6.784, 7.312, 23.79], [6.932, 5.667, 20.246], [1.702, 5.675, 20.33], [5.791, 7.342, 20.113], [8.34, 5.73, 18.63], [1.855, 0.349, 18.487], [4.123, 2.057, 22.686], [7.934, 2.064, 24.228], [8.256, 0.314, 22.412], [5.909, 3.857, 20.094], [7.932, 9.064, 24.224], [4.122, 5.56, 22.686], [5.803, 0.376, 20.126], [3.003, 7.308, 22.399], [9.374, 9.063, 22.704], [9.637, 9.113, 20.55], [2.562, 2.086, 16.808], [5.887, 5.961, 16.109], [5.531, 0.311, 22.205], [10.752, 2.054, 24.174], [10.782, 0.301, 22.219], [10.954, 7.291, 20.059], [8.367, 2.046, 18.888], [2.798, 3.631, 11.756], [6.925, 2.117, 20.408], [10.501, 9.378, 14.613], [6.735, 3.069, 12.926], [7.187, 0.383, 18.658], [0.775, 8.216, 13.527], [1.871, 7.798, 16.535], [7.478, 9.714, 15.018], [2.103, 6.684, 15.21], [5.62, 7.964, 16.607], [4.422, 0.343, 18.597], [10.913, 8.725, 16.249], [10.881, 1.345, 16.882], [10.836, 0.528, 14.865], [2.487, 3.366, 15.659], [2.779, 2.599, 14.15], [7.424, 1.558, 12.554], [3.74, 4.559, 15.851], [7.667, 2.601, 15.443], [7.425, 1.065, 14.321], [4.389, 7.344, 18.597], [8.834, 9.188, 14.067], [6.088, 3.284, 15.681]]}, "notes_on_the_results": {"known_limit": "Where our DFT code holds a lanthanide's 4f shell in the core, it uses pslibrary's PAW files with an added f projector. That projector was set by agreement with VASP, so a repeat in VASP isn't wholly independent. "}, "run_times": ["melt and quench of 2 cells with the learned potential PET-MAD, 64 runs (167 atoms): 2,056 to 4,812 s each on 4 vCPUs (AMD EPYC, Intel Xeon).", "r²SCAN relaxation in our DFT code, 127 runs (167 atoms): 103 to 2,742 s each on 16 vCPUs (AMD EPYC, Intel Xeon).", "HSE06 single point in our DFT code, 4 runs (167 atoms): 572 to 2,752 s each on 16 vCPUs (AMD EPYC, Intel Xeon)."]}